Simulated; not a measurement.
{"formula": "TaRu", "space_group": "Pm-3m", "property": "magnetic ground state among collinear orders", "method": {"name": "r²SCAN", "program": "dft", "known_error": "On metals with no moment on V to Ni or in an f shell in our tests, it told rightly whether a magnet has a net moment or is an antiferromagnet in 4 of 7, gave moments to 7 of 18 that have no magnetic order, and made weak magnets' moments several times too large."}, "notes": ["The moments are spins alone, and a site's is that within a sphere whose radius is about 0.4 of its atom's shortest bond.", "The values with spin–orbit coupling rest on a further run, with no atom moved and the spins started along c. All the others leave it out.", "The polarisation is averaged over about 0.1 eV.", "A real form can lie above another if it is made at high pressure or temperature. DFT can also misrank two forms, as r²SCAN puts rutile above anatase, and hcp Co above bcc.", "The magnetic orders were compared without spin–orbit coupling, which is strong on Ru, and can change which is lowest.", "r²SCAN can give a metal moments that are too large, or that the real one lacks, and can choose the wrong order."], "caution": "Some of these results are doubtful; see the notes after them.", "values": {"magnetic_order": "ferromagnetic", "kind_of_order_is_decided_in_this_method": true, "net_moment_μB_per_formula_unit": 0.54, "magnetisation_T": 0.2, "site_moments_μB": {"Ta": 0.05, "Ru": 0.51}, "spin_polarisation_at_fermi_level_percent": 59, "with_spin_orbit": {"sizes_of_spin_moments_μB": {"Ru": 0.5}, "net_spin_moment_μB_per_formula_unit": 0.53}, "without_it_on_the_same_k_points": {"sizes_of_spin_moments_μB": {"Ru": 0.51}, "net_spin_moment_μB_per_formula_unit": 0.54}, "list_of_orders": [{"order": "parallel spins", "energy_meV_per_magnetic_atom": 0}, {"order": "spins opposed in 1/6 of the Ru–Ru pairs at 3.16 Å", "energy_meV_per_magnetic_atom": 19.8}, {"order": "spins opposed in 1/3 of the Ru–Ru pairs at 3.16 Å", "energy_meV_per_magnetic_atom": 20}, {"order": "spins opposed in 2/3 of the Ru–Ru pairs at 3.16 Å (0.3 μB on Ru)", "energy_meV_per_magnetic_atom": 31}]}, "structure": {"cell": {"a": 3.16}, "sites": [["Ta", "1a", 0, 0, 0], ["Ru", "1b", 0.5, 0.5, 0.5]], "relaxed_in": "r²SCAN", "starting_structure": "a calculated one from the Materials Project"}, "ground_state": {"method": "r²SCAN", "program": "dft", "energy_above_hull_meV_per_atom": 98}, "notes_on_the_results": {"notes": ["By their coarse meshes of k-points, the list's energies can be several meV off.", "The crystal lies 98 meV per atom above another structure of this formula, one from our own calculations in space group P2/m.", "This is the lowest state found from seven collinear starts. The list's distances and energies, per Ru, are from rougher runs with fewer k-points, on the structure relaxed from parallel spins. With the two compared states relaxed and with the full k-points, the best other state lies 4.6 meV per Ru higher. The list leaves out the state without moments, which lies at +34."]}}